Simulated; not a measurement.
{"series": "On surfaces of Al₂O₃ that end in a halide, a metal atom takes 2 H in exchange for the surface's halide", "what_changes": "the face or the site", "about": "These values are gathered from the members' own records, and the series may have further members that aren't given here. A pair of members is compared in the methods that have both. The methods disagree on it if two put it in opposite orders, each by more than any stated margin, and it's otherwise too close to tell if one is within that margin. Signs are counted likewise. A percentage is null where the mean size is within the margin. Agreement between methods doesn't show that they're right.", "quantities": [{"quantity": "the energy to take up the last ligand from its acid, in eV", "methods_and_checks": ["A model of a step in thermal atomic layer etching. Materials and reagents are varied systematically, so this pair needn't be a known or workable etch. Each value is the energy of its equation's right side less the left, so a large positive one is a very unfavourable step. What isn't in square brackets is a gas. Each gas is the one written molecule, though some would condense or form dimers, as those of Al and Ga do strongly. Plane-wave PAW DFT, with no zero-point terms. Learned potentials proposed the structures, r²SCAN+rVV10 converged them, and any other method is a single point on those. RPBE has no dispersion term, so can put a state that dispersion binds, as it does a large adsorbed molecule, far too high. This sort missed our check against the temperatures at which chlorosilanes and TiCl₄ begin to etch fluoride powders, which tests only an order. Over 17 cases, the energy of an atom's whole removal from one flat face in r²SCAN+rVV10 put 28 of 38 like pairs (74%) in the measured order, where the mark was 75% and chance gives 50%. Those cases rest on seven slabs, and no other ligand or sort of surface was tested. With two or more ligands on the atom, one search alone can miss a far lower form. "], "members": [{"member": "amorphous Al₂O₃ with 7.2 F per nm²", "note": "[Al with 1 H] + H₂ → [Al with 2 H] + HF. With 2 H, the Al atom has moved 2.7 Å from its site. By a learned potential, the surface with 2 H on its Al atom and 2 F fewer is metastable by about 0.3 eV. The whole face can rebuild to a lower form. Its own record lists a doubt.", "r²SCAN+rVV10": 2.1, "HSE06-D3(BJ)": 1.91, "rev-vdW-DF2": 1.91, "RPBE": 1.66, "ωB97M-V": 1.92}, {"member": "fluorinated α-Al₂O₃(0001), with 10.2 F per nm²", "note": "[Al with 1 H] + H₂ → [Al with 2 H] + HF. It starts from a rebuilt surface, 0.97 eV below the prepared one in r²SCAN+rVV10, in which the Al atom has moved 5.5 Å and has 3 F and 3 O as neighbours. With 1 H, 1 of the surface's own F has gone to a new site, and that state's energy includes this, on which the methods can differ much. With 2 H, a ligand is mainly bonded to a neighbouring Al atom. By a learned potential, the surface with 2 H on its Al atom and 2 F fewer is metastable by about 0.6 eV. Its own record lists a doubt.", "r²SCAN+rVV10": 2.33, "HSE06-D3(BJ)": 2.17, "rev-vdW-DF2": 2.24, "RPBE": 2.2, "ωB97M-V": 2.3}, {"member": "fluorinated α-Al₂O₃(0001), with 15.3 F per nm²", "note": "[Al with 1 H] + H₂ → [Al with 2 H] + HF. Its own record lists a doubt.", "r²SCAN+rVV10": 2.21, "HSE06-D3(BJ)": 1.93, "rev-vdW-DF2": 2.0, "RPBE": 1.7, "ωB97M-V": 2.12}], "agreement": {"margin": 0.03, "all methods but RPBE": {"on_each_member's_sign": {"agree": 3, "disagree": 0}, "on_each_pair's_order": {"agree": 2, "disagree": 0, "too_close_to_tell": 1}}, "all methods": {"on_each_member's_sign": {"agree": 3, "disagree": 0}, "on_each_pair's_order": {"agree": 2, "disagree": 0, "too_close_to_tell": 1}}, "HSE06-D3(BJ) against r²SCAN+rVV10": {"on_each_member's_sign": {"agree": 3, "disagree": 0}, "on_each_pair's_order": {"agree": 2, "disagree": 0, "too_close_to_tell": 1}, "mean_difference": -0.21, "mean_absolute_difference_as_percent_of_the_mean_size": 9.5, "mean_absolute_difference_in_changes_between_members_as_percent_of_their_mean_size": 52.2}, "rev-vdW-DF2 against r²SCAN+rVV10": {"on_each_member's_sign": {"agree": 3, "disagree": 0}, "on_each_pair's_order": {"agree": 3, "disagree": 0}, "mean_difference": -0.163, "mean_absolute_difference_as_percent_of_the_mean_size": 7.4, "mean_absolute_difference_in_changes_between_members_as_percent_of_their_mean_size": 52.2}, "ωB97M-V against r²SCAN+rVV10": {"on_each_member's_sign": {"agree": 3, "disagree": 0}, "on_each_pair's_order": {"agree": 3, "disagree": 0}, "mean_difference": -0.1, "mean_absolute_difference_as_percent_of_the_mean_size": 4.5, "mean_absolute_difference_in_changes_between_members_as_percent_of_their_mean_size": 65.2}, "RPBE against r²SCAN+rVV10": {"on_each_member's_sign": {"agree": 3, "disagree": 0}, "on_each_pair's_order": {"agree": 3, "disagree": 0}, "mean_difference": -0.36, "mean_absolute_difference_as_percent_of_the_mean_size": 16.3, "mean_absolute_difference_in_changes_between_members_as_percent_of_their_mean_size": 165.2}}}, {"quantity": "the energy for the atom to leave with its ligands, in eV", "methods_and_checks": ["A model of a step in thermal atomic layer etching. Materials and reagents are varied systematically, so this pair needn't be a known or workable etch. Each value is the energy of its equation's right side less the left, so a large positive one is a very unfavourable step. What isn't in square brackets is a gas. Each gas is the one written molecule, though some would condense or form dimers, as those of Al and Ga do strongly. Plane-wave PAW DFT, with no zero-point terms. Learned potentials proposed the structures, r²SCAN+rVV10 converged them, and any other method is a single point on those. RPBE has no dispersion term, so can put a state that dispersion binds, as it does a large adsorbed molecule, far too high. This sort missed our check against the temperatures at which chlorosilanes and TiCl₄ begin to etch fluoride powders, which tests only an order. Over 17 cases, the energy of an atom's whole removal from one flat face in r²SCAN+rVV10 put 28 of 38 like pairs (74%) in the measured order, where the mark was 75% and chance gives 50%. Those cases rest on seven slabs, and no other ligand or sort of surface was tested. With two or more ligands on the atom, one search alone can miss a far lower form. "], "members": [{"member": "amorphous Al₂O₃ with 7.2 F per nm²", "note": "[Al with 2 H] → [vacancy] + AlH₂F. With 2 H, the Al atom has moved 2.7 Å from its site. By a learned potential, the surface with 2 H on its Al atom and 2 F fewer is metastable by about 0.3 eV. The whole face can rebuild to a lower form. Its own record lists a doubt.", "r²SCAN+rVV10": 2.87, "HSE06-D3(BJ)": 2.78, "rev-vdW-DF2": 2.45, "RPBE": 1.61, "ωB97M-V": 2.8}, {"member": "fluorinated α-Al₂O₃(0001), with 10.2 F per nm²", "note": "[Al with 2 H] → [vacancy] + AlH₂F. It starts from a rebuilt surface, 0.97 eV below the prepared one in r²SCAN+rVV10, in which the Al atom has moved 5.5 Å and has 3 F and 3 O as neighbours. With 2 H, a ligand is mainly bonded to a neighbouring Al atom. By a learned potential, the surface with 2 H on its Al atom and 2 F fewer is metastable by about 0.6 eV. Its own record lists a doubt.", "r²SCAN+rVV10": 3.43, "HSE06-D3(BJ)": 3.36, "rev-vdW-DF2": 3.01, "RPBE": 2.21, "ωB97M-V": 3.22}, {"member": "fluorinated α-Al₂O₃(0001), with 15.3 F per nm²", "note": "[Al with 2 H] → [vacancy] + AlH₂F. Its own record lists a doubt.", "r²SCAN+rVV10": 3.91, "HSE06-D3(BJ)": 3.86, "rev-vdW-DF2": 3.3, "RPBE": 2.15, "ωB97M-V": 3.7}], "agreement": {"margin": 0.03, "all methods but RPBE": {"on_each_member's_sign": {"agree": 3, "disagree": 0}, "on_each_pair's_order": {"agree": 3, "disagree": 0}}, "all methods": {"on_each_member's_sign": {"agree": 3, "disagree": 0}, "on_each_pair's_order": {"agree": 2, "disagree": 1}}, "HSE06-D3(BJ) against r²SCAN+rVV10": {"on_each_member's_sign": {"agree": 3, "disagree": 0}, "on_each_pair's_order": {"agree": 3, "disagree": 0}, "mean_difference": -0.07, "mean_absolute_difference_as_percent_of_the_mean_size": 2.1, "mean_absolute_difference_in_changes_between_members_as_percent_of_their_mean_size": 3.8}, "rev-vdW-DF2 against r²SCAN+rVV10": {"on_each_member's_sign": {"agree": 3, "disagree": 0}, "on_each_pair's_order": {"agree": 3, "disagree": 0}, "mean_difference": -0.483, "mean_absolute_difference_as_percent_of_the_mean_size": 14.2, "mean_absolute_difference_in_changes_between_members_as_percent_of_their_mean_size": 18.3}, "ωB97M-V against r²SCAN+rVV10": {"on_each_member's_sign": {"agree": 3, "disagree": 0}, "on_each_pair's_order": {"agree": 3, "disagree": 0}, "mean_difference": -0.163, "mean_absolute_difference_as_percent_of_the_mean_size": 4.8, "mean_absolute_difference_in_changes_between_members_as_percent_of_their_mean_size": 13.5}, "RPBE against r²SCAN+rVV10": {"on_each_member's_sign": {"agree": 3, "disagree": 0}, "on_each_pair's_order": {"agree": 2, "disagree": 1}, "mean_difference": -1.41, "mean_absolute_difference_as_percent_of_the_mean_size": 41.5, "mean_absolute_difference_in_changes_between_members_as_percent_of_their_mean_size": 51.9}}}, {"quantity": "the energy of the whole removal from this site, in eV", "methods_and_checks": ["A model of a step in thermal atomic layer etching. Materials and reagents are varied systematically, so this pair needn't be a known or workable etch. Each value is the energy of its equation's right side less the left, so a large positive one is a very unfavourable step. What isn't in square brackets is a gas. Each gas is the one written molecule, though some would condense or form dimers, as those of Al and Ga do strongly. Plane-wave PAW DFT, with no zero-point terms. Learned potentials proposed the structures, r²SCAN+rVV10 converged them, and any other method is a single point on those. RPBE has no dispersion term, so can put a state that dispersion binds, as it does a large adsorbed molecule, far too high. This sort missed our check against the temperatures at which chlorosilanes and TiCl₄ begin to etch fluoride powders, which tests only an order. Over 17 cases, the energy of an atom's whole removal from one flat face in r²SCAN+rVV10 put 28 of 38 like pairs (74%) in the measured order, where the mark was 75% and chance gives 50%. Those cases rest on seven slabs, and no other ligand or sort of surface was tested. With two or more ligands on the atom, one search alone can miss a far lower form. "], "members": [{"member": "amorphous Al₂O₃ with 7.2 F per nm²", "note": "[surface] + 2 H₂ → [vacancy] + AlH₂F + 2 HF. The whole face can rebuild to a lower form. Its own record lists a doubt.", "r²SCAN+rVV10": 6.79, "HSE06-D3(BJ)": 6.32, "rev-vdW-DF2": 6.05, "RPBE": 4.84, "ωB97M-V": 6.42}, {"member": "fluorinated α-Al₂O₃(0001), with 10.2 F per nm²", "note": "[surface] + 2 H₂ → [vacancy] + AlH₂F + 2 HF. It starts from a rebuilt surface, 0.97 eV below the prepared one in r²SCAN+rVV10, in which the Al atom has moved 5.5 Å and has 3 F and 3 O as neighbours. Its own record lists a doubt.", "r²SCAN+rVV10": 7.92, "HSE06-D3(BJ)": 7.4, "rev-vdW-DF2": 7.17, "RPBE": 5.95, "ωB97M-V": 7.56}, {"member": "fluorinated α-Al₂O₃(0001), with 15.3 F per nm²", "note": "[surface] + 2 H₂ → [vacancy] + AlH₂F + 2 HF. Its own record lists a doubt.", "r²SCAN+rVV10": 8.32, "HSE06-D3(BJ)": 7.71, "rev-vdW-DF2": 7.29, "RPBE": 5.54, "ωB97M-V": 7.93}], "agreement": {"margin": 0.03, "all methods but RPBE": {"on_each_member's_sign": {"agree": 3, "disagree": 0}, "on_each_pair's_order": {"agree": 3, "disagree": 0}}, "all methods": {"on_each_member's_sign": {"agree": 3, "disagree": 0}, "on_each_pair's_order": {"agree": 2, "disagree": 1}}, "HSE06-D3(BJ) against r²SCAN+rVV10": {"on_each_member's_sign": {"agree": 3, "disagree": 0}, "on_each_pair's_order": {"agree": 3, "disagree": 0}, "mean_difference": -0.533, "mean_absolute_difference_as_percent_of_the_mean_size": 6.9, "mean_absolute_difference_in_changes_between_members_as_percent_of_their_mean_size": 9.2}, "rev-vdW-DF2 against r²SCAN+rVV10": {"on_each_member's_sign": {"agree": 3, "disagree": 0}, "on_each_pair's_order": {"agree": 3, "disagree": 0}, "mean_difference": -0.84, "mean_absolute_difference_as_percent_of_the_mean_size": 10.9, "mean_absolute_difference_in_changes_between_members_as_percent_of_their_mean_size": 19.0}, "ωB97M-V against r²SCAN+rVV10": {"on_each_member's_sign": {"agree": 3, "disagree": 0}, "on_each_pair's_order": {"agree": 3, "disagree": 0}, "mean_difference": -0.373, "mean_absolute_difference_as_percent_of_the_mean_size": 4.9, "mean_absolute_difference_in_changes_between_members_as_percent_of_their_mean_size": 2.0}, "RPBE against r²SCAN+rVV10": {"on_each_member's_sign": {"agree": 3, "disagree": 0}, "on_each_pair's_order": {"agree": 2, "disagree": 1}, "mean_difference": -2.23, "mean_absolute_difference_as_percent_of_the_mean_size": 29.1, "mean_absolute_difference_in_changes_between_members_as_percent_of_their_mean_size": 54.2}}}, {"quantity": "the energy to take up the last ligand from another reagent, in eV", "methods_and_checks": ["A model of a step in thermal atomic layer etching. Materials and reagents are varied systematically, so this pair needn't be a known or workable etch. Each value is the energy of its equation's right side less the left, so a large positive one is a very unfavourable step. What isn't in square brackets is a gas. Each gas is the one written molecule, though some would condense or form dimers, as those of Al and Ga do strongly. Plane-wave PAW DFT, with no zero-point terms. Learned potentials proposed the structures, r²SCAN+rVV10 converged them, and any other method is a single point on those. RPBE has no dispersion term, so can put a state that dispersion binds, as it does a large adsorbed molecule, far too high. This sort missed our check against the temperatures at which chlorosilanes and TiCl₄ begin to etch fluoride powders, which tests only an order. Over 17 cases, the energy of an atom's whole removal from one flat face in r²SCAN+rVV10 put 28 of 38 like pairs (74%) in the measured order, where the mark was 75% and chance gives 50%. Those cases rest on seven slabs, and no other ligand or sort of surface was tested. With two or more ligands on the atom, one search alone can miss a far lower form. "], "members": [{"member": "amorphous Al₂O₃ with 7.2 F per nm²", "note": "[Al with 1 H] + SiH₄ → [Al with 2 H] + SiH₃F. With 2 H, the Al atom has moved 2.7 Å from its site. By a learned potential, the surface with 2 H on its Al atom and 2 F fewer is metastable by about 0.3 eV. The whole face can rebuild to a lower form. Its own record lists a doubt.", "r²SCAN+rVV10": 0.95, "HSE06-D3(BJ)": 0.91, "rev-vdW-DF2": 0.81, "RPBE": 0.69, "ωB97M-V": 0.82}, {"member": "fluorinated α-Al₂O₃(0001), with 10.2 F per nm²", "note": "[Al with 1 H] + SiH₄ → [Al with 2 H] + SiH₃F. It starts from a rebuilt surface, 0.97 eV below the prepared one in r²SCAN+rVV10, in which the Al atom has moved 5.5 Å and has 3 F and 3 O as neighbours. With 1 H, 1 of the surface's own F has gone to a new site, and that state's energy includes this, on which the methods can differ much. With 2 H, a ligand is mainly bonded to a neighbouring Al atom. By a learned potential, the surface with 2 H on its Al atom and 2 F fewer is metastable by about 0.6 eV. Its own record lists a doubt.", "r²SCAN+rVV10": 1.18, "HSE06-D3(BJ)": 1.17, "rev-vdW-DF2": 1.14, "RPBE": 1.23, "ωB97M-V": 1.2}, {"member": "fluorinated α-Al₂O₃(0001), with 15.3 F per nm²", "note": "[Al with 1 H] + SiH₄ → [Al with 2 H] + SiH₃F. Its own record lists a doubt.", "r²SCAN+rVV10": 1.05, "HSE06-D3(BJ)": 0.93, "rev-vdW-DF2": 0.9, "RPBE": 0.73, "ωB97M-V": 1.01}], "agreement": {"margin": 0.03, "all methods but RPBE": {"on_each_member's_sign": {"agree": 3, "disagree": 0}, "on_each_pair's_order": {"agree": 2, "disagree": 0, "too_close_to_tell": 1}}, "all methods": {"on_each_member's_sign": {"agree": 3, "disagree": 0}, "on_each_pair's_order": {"agree": 2, "disagree": 0, "too_close_to_tell": 1}}, "HSE06-D3(BJ) against r²SCAN+rVV10": {"on_each_member's_sign": {"agree": 3, "disagree": 0}, "on_each_pair's_order": {"agree": 2, "disagree": 0, "too_close_to_tell": 1}, "mean_difference": -0.0567, "mean_absolute_difference_as_percent_of_the_mean_size": 5.3, "mean_absolute_difference_in_changes_between_members_as_percent_of_their_mean_size": 47.8}, "rev-vdW-DF2 against r²SCAN+rVV10": {"on_each_member's_sign": {"agree": 3, "disagree": 0}, "on_each_pair's_order": {"agree": 3, "disagree": 0}, "mean_difference": -0.11, "mean_absolute_difference_as_percent_of_the_mean_size": 10.4, "mean_absolute_difference_in_changes_between_members_as_percent_of_their_mean_size": 47.8}, "ωB97M-V against r²SCAN+rVV10": {"on_each_member's_sign": {"agree": 3, "disagree": 0}, "on_each_pair's_order": {"agree": 3, "disagree": 0}, "mean_difference": -0.05, "mean_absolute_difference_as_percent_of_the_mean_size": 6.0, "mean_absolute_difference_in_changes_between_members_as_percent_of_their_mean_size": 65.2}, "RPBE against r²SCAN+rVV10": {"on_each_member's_sign": {"agree": 3, "disagree": 0}, "on_each_pair's_order": {"agree": 3, "disagree": 0}, "mean_difference": -0.177, "mean_absolute_difference_as_percent_of_the_mean_size": 19.8, "mean_absolute_difference_in_changes_between_members_as_percent_of_their_mean_size": 160.9}}}, {"quantity": "the energy of the whole removal from this site by that reagent, in eV", "methods_and_checks": ["A model of a step in thermal atomic layer etching. Materials and reagents are varied systematically, so this pair needn't be a known or workable etch. Each value is the energy of its equation's right side less the left, so a large positive one is a very unfavourable step. What isn't in square brackets is a gas. Each gas is the one written molecule, though some would condense or form dimers, as those of Al and Ga do strongly. Plane-wave PAW DFT, with no zero-point terms. Learned potentials proposed the structures, r²SCAN+rVV10 converged them, and any other method is a single point on those. RPBE has no dispersion term, so can put a state that dispersion binds, as it does a large adsorbed molecule, far too high. This sort missed our check against the temperatures at which chlorosilanes and TiCl₄ begin to etch fluoride powders, which tests only an order. Over 17 cases, the energy of an atom's whole removal from one flat face in r²SCAN+rVV10 put 28 of 38 like pairs (74%) in the measured order, where the mark was 75% and chance gives 50%. Those cases rest on seven slabs, and no other ligand or sort of surface was tested. With two or more ligands on the atom, one search alone can miss a far lower form. "], "members": [{"member": "amorphous Al₂O₃ with 7.2 F per nm²", "note": "[surface] + 2 SiH₄ → [vacancy] + AlH₂F + 2 SiH₃F. The whole face can rebuild to a lower form. Its own record lists a doubt.", "r²SCAN+rVV10": 4.48, "HSE06-D3(BJ)": 4.33, "rev-vdW-DF2": 3.84, "RPBE": 2.89, "ωB97M-V": 4.21}, {"member": "fluorinated α-Al₂O₃(0001), with 10.2 F per nm²", "note": "[surface] + 2 SiH₄ → [vacancy] + AlH₂F + 2 SiH₃F. It starts from a rebuilt surface, 0.97 eV below the prepared one in r²SCAN+rVV10, in which the Al atom has moved 5.5 Å and has 3 F and 3 O as neighbours. Its own record lists a doubt.", "r²SCAN+rVV10": 5.61, "HSE06-D3(BJ)": 5.4, "rev-vdW-DF2": 4.97, "RPBE": 4.0, "ωB97M-V": 5.36}, {"member": "fluorinated α-Al₂O₃(0001), with 15.3 F per nm²", "note": "[surface] + 2 SiH₄ → [vacancy] + AlH₂F + 2 SiH₃F. Its own record lists a doubt.", "r²SCAN+rVV10": 6.01, "HSE06-D3(BJ)": 5.72, "rev-vdW-DF2": 5.09, "RPBE": 3.59, "ωB97M-V": 5.72}], "agreement": {"margin": 0.03, "all methods but RPBE": {"on_each_member's_sign": {"agree": 3, "disagree": 0}, "on_each_pair's_order": {"agree": 3, "disagree": 0}}, "all methods": {"on_each_member's_sign": {"agree": 3, "disagree": 0}, "on_each_pair's_order": {"agree": 2, "disagree": 1}}, "HSE06-D3(BJ) against r²SCAN+rVV10": {"on_each_member's_sign": {"agree": 3, "disagree": 0}, "on_each_pair's_order": {"agree": 3, "disagree": 0}, "mean_difference": -0.217, "mean_absolute_difference_as_percent_of_the_mean_size": 4.0, "mean_absolute_difference_in_changes_between_members_as_percent_of_their_mean_size": 9.2}, "rev-vdW-DF2 against r²SCAN+rVV10": {"on_each_member's_sign": {"agree": 3, "disagree": 0}, "on_each_pair's_order": {"agree": 3, "disagree": 0}, "mean_difference": -0.733, "mean_absolute_difference_as_percent_of_the_mean_size": 13.7, "mean_absolute_difference_in_changes_between_members_as_percent_of_their_mean_size": 18.3}, "ωB97M-V against r²SCAN+rVV10": {"on_each_member's_sign": {"agree": 3, "disagree": 0}, "on_each_pair's_order": {"agree": 3, "disagree": 0}, "mean_difference": -0.27, "mean_absolute_difference_as_percent_of_the_mean_size": 5.0, "mean_absolute_difference_in_changes_between_members_as_percent_of_their_mean_size": 2.6}, "RPBE against r²SCAN+rVV10": {"on_each_member's_sign": {"agree": 3, "disagree": 0}, "on_each_pair's_order": {"agree": 2, "disagree": 1}, "mean_difference": -1.87, "mean_absolute_difference_as_percent_of_the_mean_size": 34.9, "mean_absolute_difference_in_changes_between_members_as_percent_of_their_mean_size": 54.2}}}]}